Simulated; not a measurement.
{"title": "Fe dissolved in β-W", "series": ["Fe in elemental metals, between the sites", "Fe in elemental metals, on the host's site", "Guests in β-W, between the sites", "Guests in β-W, on the host's site"], "method": "Plane-wave PAW DFT in our DFT code, in a neutral periodic cell of the ideal crystal, of fixed size, at 0 K, with no zero-point energy or spin–orbit coupling. The learned potential PET-OMat-S 1.0 proposed starting structures, and gives none of the values. r²SCAN relaxed them with quicker settings: a 2×2×2 k-mesh, a smearing of 0.2 eV, coarser grids, larger cores for a host's late metals, and plane waves that fade out around 390 eV. r²SCAN's energies are single points at those structures, on a 5×5×5 mesh (interpolated from a coarser one) with that cutoff at 510 eV and a search for lower electronic and magnetic states, and are extrapolated from a smearing of 0.1 eV to none. PBEsol, RPBE and optB86b-vdW gave single points on the coarse mesh, with spin only where r²SCAN has moments and with those structures stretched to each one's own lattice, and take r²SCAN's correction for the mesh.", "definitions": "A solution energy is that of putting one guest atom in the crystal, and is positive where that costs energy. The guest comes from body-centred cubic Fe, whose atoms' moments, in μB, are 2.6 in r²SCAN, 2.1 in PBEsol, 2.2 in RPBE and 2.1 in optB86b-vdW. A removed host atom joins the host. A relaxation volume is by how much the defect would swell a free crystal, from the cell's pressure. The strain energy is roughly what that swelling would take off the solution energy, and hasn't been taken off. A route's highest saddle includes the making of any vacancy, and so is its activation energy in equilibrium, along its easiest direction. Routes and sites that aren't listed aren't compared, and may be lower.", "known_errors": "These solution energies haven't been checked against measurements. Fast diffusers' activation energies in Ti and Zr were on average 24% off the measured ones. That misses our mark for the values. In metals, solutes' activation energies by vacancies were on average 6% off the measured ones, and their differences 74%. That misses our mark for the differences. In tests, a final mesh 1.6 times as dense moved 9 solution energies by 0.03 eV on average (0.9% of their size, and 0.06 eV at most). Cells of twice the size moved 15 solution energies by 0.05 eV on average (1.4% of their size, and 0.19 eV at most). VASP in our DFT code's place moved 9 solution energies by 0.01 eV on average (0.3% of their size, and 0.03 eV at most).", "host": {"name": "β-W", "structure": "A15 (the β phase)", "space_group": "Pm-3n (223)", "r²SCAN lattice constants, Å": [5.054, 5.054, 5.054], "r²SCAN bulk modulus, GPa": 314, "supercell": "128 sites, at least 14.29 Å from their images"}, "sites": {"on the W site": {"solution energy, eV": {"r²SCAN": 0.61, "PBEsol": 0.34, "RPBE": 0.42, "optB86b-vdW": 0.38}, "agreement": "r²SCAN, PBEsol, RPBE and optB86b-vdW put it from 0.34 to 0.61 eV, a spread of 44% of r²SCAN's value.", "in r²SCAN": {"guest's nearest atoms' distances, Å": {"W": [2.79, 2.79, 2.79, 2.79, 2.79, 2.79, 2.79, 2.79, 2.79, 2.79, 2.79, 2.79]}, "guest's Bader charge, e": -0.15, "guest's Bader volume, Å³": 12.3, "guest's moment, μB": 2.47, "relaxation volume, Å³": -4.7, "guest's moment in the other methods, μB": {"PBEsol": 1.33, "RPBE": 1.79, "optB86b-vdW": 1.49}, "those distances in the perfect crystal, Å": {"W": [2.83, 2.83, 2.83, 2.83, 2.83, 2.83, 2.83, 2.83, 2.83, 2.83, 2.83, 2.83]}, "guest's distance from the site, Å": 0.0, "largest move of a host atom, Å": 0.04, "strain energy of the fixed cell, eV": 0.01, "atoms around the guest (x y z from it, Å)": "W -1.26 0.00 -2.49; W -2.49 -1.26 0.00; W 1.26 0.00 2.49; W -1.26 0.00 2.49; W 1.26 0.00 -2.49; W 2.49 -1.26 0.00; W 2.49 1.26 0.00; W 0.00 2.49 -1.26; W 0.00 -2.49 1.26; W 0.00 -2.49 -1.26; W -2.49 1.26 0.00; W 0.00 2.49 1.26", "each Wyckoff site's energy over the lowest, with the quicker settings, eV": [["2a", 0.0], ["6c", 0.47]]}}, "added, as an interstitial": {"solution energy, eV": {"r²SCAN": 5.31, "PBEsol": 4.6, "RPBE": 4.62, "optB86b-vdW": 4.5}, "agreement": "r²SCAN, PBEsol, RPBE and optB86b-vdW put it from 4.50 to 5.31 eV, a spread of 15% of r²SCAN's value.", "in r²SCAN": {"form": "The guest lies off the sites, 1.78 Å from the nearest.", "guest's nearest atoms' distances, Å": {"W": [2.2, 2.2, 2.21, 2.29, 2.29]}, "guest's Bader charge, e": -0.74, "guest's Bader volume, Å³": 11.4, "guest's moment, μB": 0.77, "relaxation volume, Å³": 15.0, "atoms around the guest (x y z from it, Å)": "W -0.01 1.55 -1.56; W 1.55 -0.01 1.56; W -1.56 -1.56 0.00; W 1.32 -1.33 -1.32; W -1.33 1.32 1.32; W 1.26 2.51 1.28; W 2.52 1.26 -1.28; W -2.53 1.28 -1.26; W -1.27 -1.29 -2.52; W 1.28 -2.53 1.26; W -1.29 -1.27 2.52", "strain energy of the fixed cell, eV": 0.11}}}, "compared": {"lowest of these sites": {"r²SCAN": "W site", "PBEsol": "W site", "RPBE": "W site", "optB86b-vdW": "W site"}, "each route's highest saddle over the guest on its lowest site, eV": {"as an interstitial": {"r²SCAN": 5.48, "PBEsol": 4.94, "RPBE": 4.91, "optB86b-vdW": 4.81}, "by vacancies": {"r²SCAN": 6.73, "PBEsol": 6.56, "RPBE": 6.21, "optB86b-vdW": 6.33}}, "lowest of these routes": {"r²SCAN": "as an interstitial", "PBEsol": "as an interstitial", "RPBE": "as an interstitial", "optB86b-vdW": "as an interstitial"}}, "run_times": ["r²SCAN relaxation of the perfect supercell, in our DFT code (128 atoms): 149 s on 16 vCPUs (AMD EPYC).", "r²SCAN single points at the full cutoff, on the fine mesh with a search for lower electronic states, and on the coarse mesh, in our DFT code (128 atoms): 748 s on 32 vCPUs (Intel Xeon).", "single points in PBEsol, RPBE, optB86b-vdW, in our DFT code (128 atoms): 363 s on 8 vCPUs (AMD EPYC).", "relaxations of a reference crystal or molecule in each functional, in our DFT code, 6 runs (1 to 8 atoms): 8 to 35 s each on 8 vCPUs (AMD EPYC).", "a search for single sites' forms with the learned potential PET-OMat-S 1.0, which only proposes structures (128 atoms): 119 s on 4 vCPUs (AMD EPYC).", "r²SCAN relaxations of one site, in our DFT code (128 atoms): 995 s on 8 vCPUs (AMD EPYC 9755).", "r²SCAN single points at the full cutoff, on the fine mesh with a search for lower electronic states, and on the coarse mesh, in our DFT code, 3 runs (128 to 129 atoms): 49 to 55 s each on one H100.", "single points in PBEsol, RPBE, optB86b-vdW, in our DFT code, 2 runs (128 to 129 atoms): 41 to 72 s each on one H100.", "a search for forms and paths with the learned potential PET-OMat-S 1.0, which only proposes structures (129 atoms): 541 s on 8 vCPUs (Intel Xeon).", "a stretch of the search for the lowest path, which is many r²SCAN relaxations and elastic bands, in our DFT code (129 atoms): 220 s on one H100."]}